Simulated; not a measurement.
{"formula": "Gd3In5O12", "space_group": "Ia-3d", "property": "Mössbauer parameters", "of": {"nucleus": "155Gd"}, "method": {"name": "r²SCAN", "program": "dft", "known_error": "In our tests its isomer shifts missed 17 measured ones by 0.02 mm/s on average, of a range of 0.7."}, "notes": ["The parameters are for atoms at rest. Velocities are for the γ ray of 86.5 keV. The coupling is eQVzz, for the ground level's tabulated quadrupole moment Q of +1270 mb (Stone, IAEA, INDC(NDS)-0833, 2021).", "The isomer shift is against a source in SmPd₃, from the density at the nucleus by a straight line that is fitted to the measured shifts of 17 sites. Thirteen of those sites are in closely related silicides, and none is in an oxide. In our tests on three metals, Vzz was 0.4 to 1.6 times the measured one.", "Spin–orbit coupling is left out, which can move the gradients at and beside Gd and In. In our tests it moved some heavy elements' by next to nothing, and Bi's in Bi₂Se₃ by over half.", "The gradients are those of the magnetic state, whose order, uneven filling of the orbitals or slight distortion can give a site a gradient or an asymmetry that the structure's symmetry forbids.", "Where the asymmetry is near 1, the signs and Vzz's axis say little.", "The remaining notes are on the crystal's structure and ground state.", "The gap of an oxide of Zn, Cd, In or tetravalent Sn in r²SCAN is often half the real one.", "r²SCAN can choose the wrong magnetic order, or give one to a crystal that really has none."], "caution": "The crystal's structure or ground state is in some doubt; see the notes after the results.", "values": {"sites": {"Gd": {"isomer_shift_mm_per_s": 0.57, "quadrupole_coupling_mm_per_s": -2.85, "Vzz_1e21_V_per_m2": -6.47, "asymmetry": 0.89, "Vzz_axis": "along ⟨110⟩"}}}, "structure": {"cell": {"a": 13.089}, "sites": [["Gd", "24c", 0.125, 0, 0.25], ["In", "16a", 0, 0, 0], ["In", "24d", 0.375, 0, 0.25], ["O", "96h", 0.0216, 0.0628, 0.6519]], "relaxed_in": "r²SCAN", "starting_structure": "a calculated one from the Alexandria database"}, "ground_state": {"method": "r²SCAN", "program": "dft", "energy_above_hull_meV_per_atom": 82, "magnetic_order": "ferromagnetic", "kind_of_order_is_decided_in_this_method": false}, "notes_on_the_results": {"notes": ["No hyperfine field is given, since in our tests at Eu and Gd its contact part was 3 to 8 times the whole measured field.", "The remaining notes are on the crystal's structure and ground state.", "The magnetic order is undecided, since the lowest states are too close to rank with confidence.", "The gap depends on the order: in r²SCAN and on the same k-points, another state, with a net moment of 7.0 μB per formula unit, has a gap that is 0.06 eV wider."]}, "run_times": {"this_property": ["r²SCAN single point with electric field gradients (80 atoms, 32 k-points, spin-polarised): 3.6 min on 16 vCPUs (Intel Xeon)."]}}